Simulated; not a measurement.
{"formula": "Mn3Ni12Ga", "space_group": "P4/mmm", "property": "Bader charges", "method": {"name": "r²SCAN, with Bader's analysis of the density", "program": "our DFT code", "known_error": "In our tests on over 100 crystals, our DFT code's and VASP's mean charges of an element differed by 0.01 e in the median, and by about 0.3 e at most, in perchlorates, where our DFT code's match a calculation with all the electrons."}, "notes": ["Sites are numbered by element in the order of the structure's list, and are given only where an element's atoms differ by 0.05 e or more.", "A Bader charge is not an oxidation state: in a salt it's usually smaller, and in an alloy it also counts how the atoms share the space.", "Our own script averages the atoms' charges, and gives any maximum of the density on a bond between two like atoms of a non-metal or metalloid to those atoms.", "Electrons between the atoms, as in an electride, count as an atom's unless the density has a maximum there.", "The remaining notes are on the crystal's structure and ground state.", "r²SCAN can give a metal moments that are too large, or that the real one lacks, and can choose the wrong order."], "structure": {"cell": {"a": 3.553, "c": 14.125}, "sites": [["Mn", "1a", 0, 0, 0], ["Mn", "2g", 0, 0, 0.2507], ["Ni", "1c", 0.5, 0.5, 0], ["Ni", "1d", 0.5, 0.5, 0.5], ["Ni", "2h", 0.5, 0.5, 0.2514], ["Ni", "4i", 0, 0.5, 0.1254], ["Ni", "4i", 0, 0.5, 0.3761], ["Ga", "1b", 0, 0, 0.5]], "relaxed_in": "r²SCAN", "starting_structure": "a calculated one from the Alexandria database"}, "values": {"mean_charges_e": {"Mn": 0.68, "Ni": -0.21, "Ga": 0.44}, "charges_of_unlike_sites_e": {"Ni1": -0.23, "Ni2": -0.15, "Ni3": -0.22, "Ni4": -0.23, "Ni5": -0.19}, "mean_basin_volumes_Å3": {"Mn": 10.0, "Ni": 11.4, "Ga": 10.9}}, "ground_state": {"method": "r²SCAN", "program": "our DFT code", "energy_above_hull_meV_per_atom": 0, "magnetic_order": "ferromagnetic"}, "run_times": {"this_property": ["Our DFT code, r²SCAN single point with Bader charges (16 atoms, 1,176 k-points, spin-polarised): 59 s on 16 vCPUs (AMD EPYC)."]}}